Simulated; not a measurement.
{"formula": "Bi2NiMnO6", "space_group": "P2_1/c", "property": "lattice thermal conductivity", "of": {"temperature_K": 300}, "method": {"name": "harmonic phonons by finite displacements in r²SCAN+U", "program": "Our DFT code for the forces and phonopy 4.13 for the interpolation, with our own scripts for the force constants and sums", "known_error": "In our tests of r²SCAN, 11 of 136 crystals with a measured structure had an imaginary mode, and in 7 crystals whose lowest mode was at 20i to 73i cm⁻¹, VASP's lay within 9 cm⁻¹ of it."}, "notes": ["Wavevectors q are in the reciprocal axes of the conventional cell.", "The vibrations are calculated without spin–orbit coupling, which can shift them with such heavy atoms.", "The remaining notes are on the crystal's structure and ground state.", "In our tests on oxides, the gap in r²SCAN with a U missed measured ones by 0.5 eV on average, and was about as often too wide as too narrow.", "r²SCAN+U can choose the wrong magnetic order, or give one to a crystal that really has none."], "caution": "Some of these results are doubtful; see the notes after them.", "structure": {"cell": {"a": 5.359, "b": 5.624, "c": 9.371, "beta": 124.77}, "sites": [["Bi", "4e", 0.235, 0.0554, 0.7425], ["Ni", "2a", 0, 0, 0], ["Mn", "2d", 0.5, 0, 0.5], ["O", "4e", 0.1702, 0.1888, 0.4662], ["O", "4e", 0.2586, 0.7198, 0.4525], ["O", "4e", 0.3442, 0.0291, 0.2589]], "relaxed_in": "r²SCAN+U (U = 2.4 eV on Ni and 1.7 eV on Mn)", "starting_structure": "a calculated one from the Materials Project"}, "values": {"conductivity_W_per_m_K": null}, "ground_state": {"method": "r²SCAN+U", "program": "our DFT code", "energy_above_hull_meV_per_atom": 19, "magnetic_order": "ferromagnetic"}, "notes_on_the_results": {"notes": ["No conductivity was calculated, since the Boltzmann equation needs every phonon to be real.", "There are imaginary modes at 1 of the 8 wavevectors that were calculated. The lowest calculated mode is 50i cm⁻¹ at q = (1/2, 0, 0). It has 64% of its kinetic energy on Bi and 35% on O. O moves furthest. So the crystal would distort at 0 K, unless zero-point motion prevents it. Heat can make such a structure stable, which harmonic phonons can't show."]}, "run_times": {"this_property": ["Our DFT code, r²SCAN+U single point, 145 runs (spin-polarised): from 34 s (20 atoms, 128 k-points) to 2.9 min (40 atoms, 4×4×4 k-mesh) on 16 vCPUs, summing to 4.2 h.", "Our DFT code, PBEsol+U single point (20 atoms, 36 k-points, spin-polarised): 15 s on 4 vCPUs (AMD EPYC).", "Our DFT code, PBEsol+U single point, 2 runs (20 atoms, spin-polarised): 15 s (180 k-points) and 17 s (192 k-points) on 16 vCPUs (AMD EPYC).", "Our DFT code, PBEsol+U relaxation (20 atoms, 90 k-points, spin-polarised, 7 steps): 25 s on 16 vCPUs (AMD EPYC).", "Our DFT code, PBEsol+U single point with band energies, 2 runs (20 atoms, 180 k-points, spin-polarised): 13 s (bands at 22 k-points) and 31 s (bands at 166 k-points) on 16 vCPUs (AMD EPYC).", "Our DFT code, PBEsol+U DFPT permittivity and Born charges with their ground state (20 atoms, 180 k-points, further k-points of its own for the field's response, spin-polarised): 3.6 min on 16 vCPUs (AMD EPYC).", "phonopy, phonon spectrum and thermal properties from given force constants (20 atoms): 16 s on 4 vCPUs (Intel Xeon).", "phonopy, phonon density of states from given force constants (20 atoms): 5 s on 4 vCPUs (Intel Xeon).", "Together these used 69 vCPU-hours."]}}